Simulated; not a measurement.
{"formula": "Zr2Pd4Al3", "space_group": "C2/m", "property": "electric field gradients and quadrupole couplings", "method": {"name": "r²SCAN", "program": "our DFT code", "known_error": "In our tests on 74 crystals, 83 quadrupole couplings of various elements lay typically 10% from the measured ones, and within 25% four times in five, though small ones can be far off."}, "notes": ["The gradients are for atoms at rest. Vzz is the tensor's principal value of largest size. A coupling is the size of eQVzz/h, for the isotope's tabulated quadrupole moment Q (Stone, IAEA, INDC(NDS)-0833, 2021). A site's number counts its element's sites in the structure's order."], "caution": "Some of these results are doubtful; see the notes after them.", "values": {"sites": {"Zr": {"Vzz_1e21_V_per_m2": 5.14, "asymmetry": 0.48, "isotope": "91Zr", "quadrupole_coupling_size_MHz": 21.9, "highest_NQR_line_MHz": 6.3}, "Pd1": {"Vzz_1e21_V_per_m2": -4.44, "asymmetry": 0.54, "isotope": "105Pd", "quadrupole_coupling_size_MHz": 70.9, "highest_NQR_line_MHz": 20.2}, "Pd2": {"Vzz_1e21_V_per_m2": 3.85, "asymmetry": 0.07, "isotope": "105Pd", "quadrupole_coupling_size_MHz": 61.4, "highest_NQR_line_MHz": 18.4}, "Al1": {"Vzz_1e21_V_per_m2": -1.42, "asymmetry": 0.5, "Vzz_axis": "towards a neighbouring Pd", "isotope": "27Al", "quadrupole_coupling_size_MHz": 5.03, "highest_NQR_line_MHz": 1.44}, "Al2": {"Vzz_1e21_V_per_m2": -1.25, "asymmetry": 0.18, "Vzz_axis": "towards a neighbouring Pd", "isotope": "27Al", "quadrupole_coupling_size_MHz": 4.43, "highest_NQR_line_MHz": 1.32}}}, "structure": {"cell": {"a": 7.946, "b": 4.585, "c": 8.392, "beta": 99.14}, "sites": [["Zr", "4i", 0.3719, 0, 0.2317], ["Pd", "4i", 0.0508, 0, 0.3419], ["Pd", "4i", 0.3027, 0, 0.9062], ["Al", "2a", 0, 0, 0], ["Al", "4i", 0.2706, 0, 0.592]], "relaxed_in": "r²SCAN", "starting_structure": "a calculated one from the Alexandria database"}, "ground_state": {"method": "r²SCAN", "program": "our DFT code", "energy_above_hull_meV_per_atom": 97, "magnetic_order": "none"}, "notes_on_the_results": {"notes": ["By Löwdin's projections, Al1's p orbital along the axis of Vzz holds 0.87 electrons, and the two across it 0.81 each on average; Al2's p orbital along the axis of Vzz holds 0.85 electrons, and the two across it 0.80 each on average. These counts move charge from anions to cations, so they compare only between sites with like neighbours, and to about 0.03 electron. In our tests an imbalance of under 0.2 electron followed the gradient poorly.", "The gradient at Pd1 and Pd2 is what is left of large parts that cancel. In our repeats of gradients over 0.3 × 10²¹ V/m² that passed our other checks, our DFT code's and VASP's sizes differed by over a quarter at 3 of 36 sites of Pd and 12 of 55 of Pt.", "At Zr, Pd1 and Pd2, a coarser mesh of k-points may change the gradient by up to a quarter, or by 0.04 × 10²¹ V/m² where it is small."]}, "run_times": {"this_property": ["Our DFT code, r²SCAN single point with electric field gradients, 2 runs (9 atoms): 20 s (1,200 k-points) and 44 s (2,592 k-points) on 16 vCPUs (Intel Xeon).", "Our DFT code, r²SCAN single point (9 atoms, 605 k-points): 15 s on 16 vCPUs (Intel Xeon).", "Together these used 21 vCPU-minutes."]}}